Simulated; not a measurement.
{"formula": "ZnNiF5", "space_group": "C2/c", "property": "phonon spectrum", "method": {"name": "harmonic phonons by finite displacements in r²SCAN+U", "program": "The DFT code for the forces and phonopy 4.13 for the interpolation, with our own scripts for the force constants and sums", "known_error": "In our tests of r²SCAN on magnetic insulators, mostly with a U, the highest optical frequency at Γ, without any longitudinal shift, was typically 1% from the measured one and at worst 35% (17 crystals), and the entropy, which lacks the spins' part, up to 22% too low (4)."}, "notes": ["The force constants are from frozen waves at 6 distinct wavevectors, on a superlattice that is at least 10 Å across.", "The LO–TO splitting is from Born charges and ε∞ found by perturbation theory with PBEsol+U, on the crystal as relaxed in PBEsol+U, with a U of 6.2 eV on Ni, so the longitudinal modes and the highest frequency are less sure than the rest.", "The optical frequencies at Γ are without the shift of the longitudinal modes.", "The sums over the modes are given whether or not the crystal survives to each temperature, and leave out anharmonicity, thermal expansion and the spins' part.", "An instability between the calculated wavevectors could be missed, as could a weak one to a uniform strain.", "The Debye temperature is that of a Debye spectrum with the same mean frequency, and can lie far from the usual one, which rests on the sound waves.", "Wavevectors q are in the reciprocal axes of the conventional cell.", "The remaining notes are on the crystal's structure and ground state.", "In our tests on five chlorides and bromides, the gap in r²SCAN with a U was up to 1.5 eV too narrow. We have tested no fluoride, whose gap may be several eV too narrow.", "r²SCAN+U can choose the wrong magnetic order, or give one to a crystal that really has none."], "caution": "Some of these results are doubtful; see the notes after them.", "structure": {"cell": {"a": 8.379, "b": 5.846, "c": 7.504, "beta": 117.64}, "sites": [["Zn", "4e", 0, 0.4667, 0.25], ["Ni", "4a", 0, 0, 0], ["F", "4e", 0, 0.123, 0.25], ["F", "8f", 0.0352, 0.2993, 0.9596], ["F", "8f", 0.239, 0.0482, 0.64]], "relaxed_in": "r²SCAN+U (U = 2.4 eV on Ni)", "starting_structure": "a calculated one from the Materials Project"}, "values": {"has_imaginary_modes": null, "highest_frequency_cm-1": 673, "optical_frequencies_at_gamma_cm-1": [34, 64, 77, 92, 110, 143, 146, 150, 170, 173, 177, 190, 213, 224, 226, 227, 233, 250, 259, 262, 274, 286, 300, 313, 323, 353, 355, 361, 384, 418, 431, 438, 468, 566, 569, 571, 581, 630, 644], "highest_longitudinal_frequency_at_gamma_cm-1": 672, "frequencies_at_zone_boundary_cm-1": {"q = (1/2, 1/2, 0)": [17, 28, 65, 91, 93, 113, 123, 128, 136, 137, 143, 168, 175, 180, 191, 206, 209, 221, 232, 233, 246, 256, 272, 280, 292, 294, 320, 333, 340, 354, 357, 380, 392, 436, 441, 496, 558, 576, 585, 599, 629, 673], "q = (1/2, 1/2, 1/2)": [30, 67, 81, 95, 105, 106, 115, 119, 128, 134, 154, 159, 173, 176, 196, 206, 213, 216, 238, 243, 247, 248, 279, 282, 290, 294, 314, 332, 343, 343, 372, 380, 388, 413, 462, 490, 558, 570, 600, 601, 645, 653], "q = (0, 0, 1/2)": [46, 46, 69, 69, 85, 85, 116, 116, 119, 119, 150, 150, 174, 174, 197, 197, 230, 230, 242, 242, 253, 253, 279, 279, 287, 287, 323, 323, 362, 362, 371, 371, 429, 429, 462, 462, 563, 563, 583, 583, 652, 652], "q = (1, 0, 0)": [61, 71, 85, 87, 99, 106, 120, 135, 136, 141, 146, 176, 178, 198, 199, 203, 216, 223, 224, 227, 230, 260, 261, 264, 274, 301, 314, 315, 350, 366, 380, 387, 417, 440, 480, 528, 546, 567, 570, 577, 635, 641], "q = (1, 0, 1/2)": [65, 65, 93, 93, 108, 108, 128, 128, 152, 152, 162, 162, 170, 170, 211, 211, 218, 218, 223, 223, 237, 237, 266, 266, 281, 281, 334, 334, 354, 354, 371, 371, 432, 432, 499, 499, 561, 561, 573, 573, 641, 641]}, "dispersion_cm-1": {"(ζ, 0, 0)": {"ζ = 0": [0, 0, 0, 34, 64, 77, 92, 110, 144, 146, 150, 170, 173, 177, 190, 213, 224, 227, 233, 237, 258, 259, 263, 274, 286, 300, 313, 323, 354, 355, 361, 384, 418, 431, 438, 468, 566, 569, 571, 581, 644, 672], "ζ = 1/2*": [44, 46, 74, 75, 86, 93, 101, 119, 140, 146, 160, 169, 175, 182, 194, 208, 218, 227, 234, 235, 238, 257, 261, 278, 281, 304, 313, 327, 336, 358, 377, 378, 421, 439, 474, 479, 557, 565, 577, 593, 633, 651], "ζ = 1": [61, 71, 85, 87, 99, 106, 120, 135, 136, 141, 146, 176, 178, 198, 199, 203, 216, 223, 224, 227, 230, 260, 261, 264, 274, 301, 314, 315, 350, 366, 380, 387, 417, 440, 480, 528, 546, 567, 570, 577, 635, 641]}, "(0, ζ, 0)": {"ζ = 0": [0, 0, 0, 34, 64, 77, 92, 110, 143, 146, 150, 173, 173, 177, 213, 215, 224, 226, 227, 233, 250, 259, 262, 274, 287, 300, 319, 323, 353, 355, 367, 394, 418, 431, 438, 468, 566, 569, 581, 610, 630, 655], "ζ = 1/2*": [17, 60, 66, 84, 91, 107, 120, 122, 127, 140, 161, 171, 177, 178, 183, 200, 211, 226, 232, 238, 250, 254, 275, 275, 285, 290, 307, 323, 347, 359, 373, 376, 391, 440, 460, 467, 548, 577, 598, 628, 633, 643], "ζ = 1": [61, 71, 85, 87, 99, 106, 120, 135, 136, 141, 146, 176, 178, 198, 199, 203, 216, 223, 224, 227, 230, 260, 261, 264, 274, 301, 314, 315, 350, 366, 380, 387, 417, 440, 480, 528, 546, 567, 570, 577, 635, 641]}, "(0, 0, ζ)": {"ζ = 0": [0, 0, 0, 34, 64, 92, 94, 110, 146, 150, 157, 170, 173, 177, 190, 213, 224, 227, 230, 233, 250, 259, 270, 274, 286, 300, 313, 349, 353, 355, 361, 384, 418, 431, 458, 468, 568, 569, 571, 581, 644, 652], "ζ = 1/4*": [20, 43, 49, 60, 73, 78, 100, 114, 131, 139, 155, 164, 168, 184, 187, 206, 228, 229, 235, 239, 251, 257, 272, 279, 286, 295, 314, 339, 354, 362, 365, 380, 423, 431, 459, 466, 563, 567, 577, 583, 647, 652], "ζ = 1/2": [46, 46, 69, 69, 85, 85, 116, 116, 119, 119, 150, 150, 174, 174, 197, 197, 230, 230, 242, 242, 253, 253, 279, 279, 287, 287, 323, 323, 362, 362, 371, 371, 429, 429, 462, 462, 563, 563, 583, 583, 652, 652]}}, "density_of_states": {"bin_width_cm-1": 40, "percent_of_modes": [1, 7, 9, 10, 9, 12, 9, 7, 7, 6, 4, 3, 2, 2, 7, 3, 3]}, "mean_frequency_cm-1": 287, "mean_frequency_by_element_cm-1": {"Zn": 182, "Ni": 325, "F": 300}, "debye_temperature_of_the_mean_frequency_K": 550, "widest_gap_cm-1": 16, "branch_groups": [{"branches": 36, "range_cm-1": [0, 528], "kinetic_energy_percent": {"F": 70, "Zn": 17, "Ni": 13}}, {"branches": 6, "range_cm-1": [544, 673], "kinetic_energy_percent": {"F": 78, "Ni": 21}}], "zero_point_energy_meV_per_atom": 53.3, "vibrational_free_energy_meV_per_atom": {"50 K": 53, "100 K": 51, "200 K": 38, "298 K": 17, "600 K": -86, "1000 K": -279}, "vibrational_entropy_J_per_K_mol_atoms": {"50 K": 2.2, "100 K": 7.0, "200 K": 16.6, "298 K": 24.3, "600 K": 40.0, "1000 K": 52.3}, "isochoric_heat_capacity_J_per_K_mol_atoms": {"50 K": 4.2, "100 K": 10.2, "200 K": 17.5, "298 K": 20.7, "600 K": 23.7, "1000 K": 24.5}, "isochoric_specific_heat_at_298_K_J_per_g_K": 0.662, "mean_on_site_force_constant_N_per_m": {"Zn": 164, "Ni": 477, "F": 133}, "rms_displacement_along_one_axis_at_298_K_Å": null, "rms_displacement_along_one_axis_at_0_K_Å": null, "rms_displacement_by_axis_at_298_K_Å": null}, "ground_state": {"method": "r²SCAN+U", "program": "dft", "energy_above_hull_meV_per_atom": 31, "magnetic_order": "antiferromagnetic"}, "notes_on_the_results": {"notes": ["No mode is imaginary at the wavevectors that were calculated. Between them the interpolation dips to 9i cm⁻¹ in a few modes, which is probably its own error.", "The mode of 17 cm⁻¹ at q = (1/2, 1/2, 0) is within the calculation's noise of zero, and so might be imaginary.", "The zone's boundary is listed only where a wave doubles the cell. The softest mode there has 95% of its kinetic energy on F. F moves furthest.", "The displacements are unsettled and may be far off, and the sums at 50 to 200 K are less sure than the rest, since they rest on the longest waves, which the interpolation makes too soft.", "The forces are those of its calculated antiferromagnetic order at 0 K.", "The dispersion's lines are in the reciprocal axes of the conventional cell, and run from Γ up to the wave that doubles the primitive cell. A point with * is interpolated, which is least sure for the lowest branches, and can make a real mode imaginary. At ζ = 0 the longitudinal modes have their shift for that direction. Here the interpolation may well make the lowest modes too soft."]}, "run_times": {"this_property": ["r²SCAN+U single point, 108 runs (spin-polarised): from 20 s (28 atoms, 72 k-points) to 2.2 min (56 atoms, 36 k-points) on 16 vCPUs, summing to 1.9 h.", "PBEsol+U single point, 2 runs (28 atoms, 30 k-points, spin-polarised): 9 to 11 s each on 4 vCPUs (AMD EPYC).", "PBEsol+U single point, 2 runs (28 atoms, spin-polarised): 20 s (192 k-points) and 23 s (120 k-points) on 16 vCPUs.", "PBEsol+U search for the lowest filling of the orbitals (28 atoms, 8 k-points, spin-polarised, light settings): 34 s on 4 vCPUs (AMD EPYC).", "PBEsol+U relaxation, 2 runs (28 atoms, spin-polarised): 16 s (30 k-points, 6 steps) and 16 s (64 k-points, 2 steps) on 16 vCPUs (Intel Xeon).", "PBEsol+U single point with band energies, 2 runs (28 atoms, 120 k-points, spin-polarised): 20 s (bands at 21 k-points) and 50 s (bands at 129 k-points) on 16 vCPUs (Intel Xeon).", "PBEsol+U DFPT permittivity and Born charges with their ground state (28 atoms, 72 k-points, further k-points of its own for the field's response, spin-polarised): 2.0 min on 16 vCPUs (Intel Xeon).", "phonopy, phonon spectrum and thermal properties from given force constants (14 atoms): 27 s on 4 vCPUs (Intel Xeon).", "phonopy, phonon density of states from given force constants (14 atoms): 5 s on 4 vCPUs (AMD EPYC).", "phonopy, phonon dispersion from given force constants (14 atoms): 2 s on 4 vCPUs (Intel Xeon).", "Together these used 32 vCPU-hours."]}}